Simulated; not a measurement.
{"formula": "C6H5Br3Se", "space_group": "C2/c", "property": "Bader charges", "method": {"name": "r²SCAN+rVV10, with Bader's analysis of the density", "program": "our DFT code", "known_error": "In our tests on over 100 crystals, our DFT code's and VASP's mean charges of an element differed by 0.01 e in the median, and by about 0.3 e at most, in perchlorates, where our DFT code's match a calculation with all the electrons."}, "notes": ["Sites are numbered by element in the order of the structure's list, and are given only where an element's atoms differ by 0.05 e or more.", "A Bader charge is not an oxidation state: in a salt it's usually smaller, and in an alloy it also counts how the atoms share the space.", "Our own script averages the atoms' charges, and gives any maximum of the density on a bond between two like atoms of a non-metal or metalloid to those atoms.", "The remaining notes are on the crystal's structure and ground state.", "The gap in r²SCAN+rVV10 is typically 20 to 30% too narrow, by our tests."], "values": {"mean_charges_e": {"C": -0.06, "H": 0.07, "Se": 0.69, "Br": -0.24}, "charges_of_unlike_sites_e": {"C1": 0.01, "C2": -0.02, "C3": -0.02, "C4": -0.28, "C5": -0.02, "C6": 0.0, "Br1": -0.38, "Br2": -0.47, "Br3": -0.15, "Br4": -0.15}, "mean_basin_volumes_Å3": {"C": 12.1, "H": 6.6, "Se": 20.3, "Br": 34.4}}, "structure": {"cell": {"a": 11.316, "b": 22.264, "c": 8.004, "beta": 110.8}, "sites": [["C", "8f", 0.0459, 0.131, 0.0245], ["C", "8f", 0.054, 0.2393, 0.0231], ["C", "8f", 0.0776, 0.2418, 0.544], ["C", "8f", 0.0851, 0.1346, 0.5427], ["C", "8f", 0.1153, 0.1842, 0.0577], ["C", "8f", 0.1484, 0.1894, 0.5771], ["H", "8f", 0.0938, 0.0881, 0.0505], ["H", "8f", 0.1079, 0.2806, 0.0464], ["H", "8f", 0.125, 0.285, 0.5719], ["H", "8f", 0.2178, 0.1817, 0.1096], ["H", "8f", 0.2507, 0.1912, 0.6297], ["Se", "8f", 0.1815, 0.0607, 0.5912], ["Br", "4e", 0, 0.6197, 0.25], ["Br", "4e", 0, 0.9995, 0.25], ["Br", "8f", 0.1779, 0.4139, 0.1132], ["Br", "8f", 0.1782, 0.4144, 0.5638]], "relaxed_in": "r²SCAN+rVV10", "starting_structure": "a measured one from the Crystallography Open Database"}, "ground_state": {"method": "r²SCAN+rVV10", "program": "our DFT code", "energy_above_hull_meV_per_atom": 134, "magnetic_order": "none"}, "notes_on_the_results": {"notes": ["The basins leave out 3% of the cell, where the density is under 0.001 electrons per bohr³."]}, "run_times": {"this_property": ["Our DFT code, r²SCAN+rVV10 single point with Bader charges (60 atoms, 48 k-points): 41 s on 16 vCPUs (AMD EPYC)."]}}